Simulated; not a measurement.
{"formula": "Y3ScSn2C", "space_group": "Immm", "property": "band gap", "method": {"name": "HSE06, without phonons or spin–orbit coupling, but for the values that name the coupling", "program": "dft", "known_error": "In our tests HSE06 closed several narrow gaps, of up to 0.3 eV, and an optical one of 0.75 eV. A zero can also be false where the real crystal has a lower symmetry."}, "caution": "The crystal's structure or ground state is in some doubt; see the notes after the results.", "structure": {"cell": {"a": 4.559, "b": 4.758, "c": 15.879}, "sites": [["Y", "2a", 0, 0, 0], ["Y", "4j", 0.5, 0, 0.3408], ["Sc", "2c", 0.5, 0.5, 0], ["Sn", "4j", 0.5, 0, 0.1393], ["C", "2d", 0.5, 0, 0.5]], "relaxed_in": "r²SCAN", "starting_structure": "a calculated one from the Alexandria database"}, "values": {"band_gap_eV": 0.0, "band_gap_with_spin_orbit_eV": 0.0}, "ground_state": {"method": "r²SCAN", "program": "dft", "energy_above_hull_meV_per_atom": 12, "band_gap_eV": 0.0, "band_gap_with_spin_orbit_eV": 0.0, "magnetic_order": "none"}, "notes_on_the_results": {"notes": ["The valence and conduction bands overlap, by at least 0.21 eV.", "When HSE06 is made self-consistent with spin–orbit coupling, any gap is still under 0.05 eV.", "The remaining notes are on the crystal's structure and ground state.", "The ground state's bands, in r²SCAN, touch or overlap only slightly, and that functional can close a real gap."]}, "run_times": {"this_property": ["HSE06 single point with band energies (7 atoms, 128 k-points, bands at 6 k-points): 24 s on 16 vCPUs (AMD EPYC).", "HSE06+SOC single point with band energies (7 atoms, 128 k-points, bands at 3 k-points): 3.0 min on 16 vCPUs (AMD EPYC).", "Together these used 55 vCPU-minutes."]}}